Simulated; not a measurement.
{"formula": "NiPS", "space_group": "P2_13", "property": "magnetic ground state among collinear orders", "method": {"name": "r²SCAN", "program": "dft", "known_error": "On metals of V to Ni other than oxides and halides in our tests, it told rightly whether a magnet has a net moment or is an antiferromagnet in 82 of 96, made strong magnets' net moments 14% too large on average, and gave moments to 13 of 22 that have no magnetic order."}, "notes": ["The moments are spins alone, and a site's is that within a sphere whose radius is about 0.4 of its atom's shortest bond.", "Moments that are too large can reverse the polarisation's sign, as they do in iron.", "A real form can lie above another if it is made at high pressure or temperature. DFT can also misrank two forms, as r²SCAN puts rutile above anatase, and hcp Co above bcc.", "In our tests r²SCAN made most magnetic metals' net moments too large, a few by over half. A weak moment can be several times too large, and even a large one may not be real."], "caution": "Some of these results are doubtful; see the notes after them.", "structure": {"cell": {"a": 5.54}, "sites": [["Ni", "4a", 0.0056, 0.0056, 0.0056], ["P", "4a", 0.6111, 0.6111, 0.6111], ["S", "4a", 0.3887, 0.3887, 0.3887]], "relaxed_in": "r²SCAN", "starting_structure": "a measured one from the Crystallography Open Database"}, "values": {"magnetic_order": "ferromagnetic", "kind_of_order_is_decided_in_this_method": false, "net_moment_μB_per_formula_unit": 0.53, "magnetisation_T": 0.15, "site_moments_μB": {"Ni": 0.45, "S": 0.06}, "spin_polarisation_at_fermi_level_percent": -45, "list_of_orders": [{"order": "parallel spins", "energy_meV_per_magnetic_atom": 0}, {"order": "spins opposed in 1/3 of the Ni–Ni pairs at 3.87 Å, 2/3 at 3.96 Å and 1/3 at 5.54 Å (0.3 μB on Ni)", "energy_meV_per_magnetic_atom": 1.2}, {"order": "no moments", "energy_meV_per_magnetic_atom": 1.2}, {"order": "spins opposed in 1/3 of the Ni–Ni pairs at 3.87 Å, 1/3 at 3.96 Å and 1/3 at 5.54 Å (0.3 μB on Ni)", "energy_meV_per_magnetic_atom": 1.6}]}, "ground_state": {"method": "r²SCAN", "program": "dft", "energy_above_hull_meV_per_atom": 32}, "notes_on_the_results": {"notes": ["By their coarse meshes of k-points, the list's energies can be several meV off.", "The polarisation is averaged over about 0.1 eV, and is negative since it favours the minority spin.", "The crystal lies 32 meV per atom above another structure of this formula, one built by analogy with a form of PdPS, in space group Pbcn.", "The magnetic order is undecided, since the lowest states are too close to rank with confidence. One of them has opposed spins and no net moment, and the values are for another. DFT often gives a metal weak moments that the real one lacks, so this one's may not be real.", "This is the lowest state found from ten collinear starts. The list's distances and energies, per Ni, are from rougher runs with fewer k-points, on the structure relaxed from parallel spins. With the two compared states relaxed and with the full k-points, the best other state lies 0.5 meV per Ni higher. The list leaves out further states, from +2.6 up."]}}